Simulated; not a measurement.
{"formula": "MgPd5P", "space_group": "P4/mmm", "property": "plasma frequency and Fermi velocity", "method": {"name": "r²SCAN", "program": "The DFT code and BoltzTraP2 26.3.1", "known_error": "In our tests on 28 metals, its plasma frequencies missed the measured ones by 13% in the median and were mostly too high, most of all in the magnets Fe and FeSn, at 1.7 and 2.6 times the measured."}, "notes": ["BoltzTraP2 interpolated the bands from 192 irreducible k-points. The sums over the Fermi surface are at 300 K, without spin–orbit coupling. The plasma frequency is Drude's, unscreened. All electrons are taken to have one mean free path λ, which isn't calculated. Correlations that make electrons heavier are left out."], "values": {"plasma_frequency_eV": 4.23, "rms_fermi_velocity_1e5_m_per_s": 6.41, "resistivity_times_mean_free_path_1e-16_ohm_m2": 18.4, "lowest_plasma_frequency_eV": 3.89, "highest_plasma_frequency_eV": 4.85, "resistivity_times_mean_free_path_along_best_axis_1e-16_ohm_m2": 13.7, "resistivity_times_mean_free_path_along_worst_axis_1e-16_ohm_m2": 22.3}, "structure": {"cell": {"a": 3.907, "c": 6.909}, "sites": [["Mg", "1a", 0, 0, 0], ["Pd", "1c", 0.5, 0.5, 0], ["Pd", "4i", 0, 0.5, 0.2962], ["P", "1d", 0.5, 0.5, 0.5]], "relaxed_in": "r²SCAN", "starting_structure": "a calculated one from the Materials Project"}, "ground_state": {"method": "r²SCAN", "program": "dft", "energy_above_hull_meV_per_atom": 0, "magnetic_order": "none"}, "notes_on_the_results": {"notes": ["The plasma frequency is 3.89 eV in the ab plane and 4.85 along c, with a root mean square of 4.23.", "The resistivity times λ is 22.3 × 10⁻¹⁶ Ω m² in the ab plane and 13.7 along c, with a harmonic mean of 18.4."]}, "run_times": {"this_property": ["r²SCAN single point with band energies, 2 runs (7 atoms, 392 k-points): 8 s (bands at 84 k-points) and 19 s (bands at 192 k-points) on 4 vCPUs.", "r²SCAN single point with band energies (7 atoms, 392 k-points, bands at 320 k-points): 9 s on 16 vCPUs (Intel Xeon).", "BoltzTraP2, band interpolation and Boltzmann transport, 2 runs (7 atoms): 8 s (5 bands, 84 irreducible k-points) and 11 s (6 bands, 192 irreducible k-points) on 4 vCPUs (AMD EPYC).", "Together these used 5.5 vCPU-minutes."]}}